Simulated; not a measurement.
{"formula": "CaYCo", "space_group": "C2/m", "property": "Bader charges", "method": {"name": "r²SCAN, with Bader's analysis of the density", "program": "our DFT code", "known_error": "In our tests on over 100 crystals, our DFT code's and VASP's mean charges of an element differed by 0.01 e in the median, and by about 0.3 e at most, in perchlorates, where our DFT code's match a calculation with all the electrons."}, "notes": ["A Bader charge is not an oxidation state: in a salt it's usually smaller, and in an alloy it also counts how the atoms share the space.", "Our own script averages the atoms' charges, and gives any maximum of the density on a bond between two like atoms of a non-metal or metalloid to those atoms.", "Electrons between the atoms, as in an electride, count as an atom's unless the density has a maximum there.", "The remaining notes are on the crystal's structure and ground state.", "r²SCAN puts the magnetic metals Cr, Fe and Co too low in energy beside many of their compounds, so one that has been made can seem unstable, most of all where that element is among its competing phases.", "r²SCAN can give a metal moments that are too large, or that the real one lacks, and can choose the wrong order."], "structure": {"cell": {"a": 15.303, "b": 3.9, "c": 5.614, "beta": 101.26}, "sites": [["Ca", "4i", 0.0829, 0, 0.2931], ["Y", "4i", 0.3347, 0, 0.1619], ["Co", "4i", 0.2589, 0, 0.605]], "relaxed_in": "r²SCAN", "starting_structure": "a calculated one from the Alexandria database"}, "values": {"mean_charges_e": {"Ca": 1.11, "Y": 0.64, "Co": -1.75}, "mean_basin_volumes_Å3": {"Ca": 19.7, "Y": 33.1, "Co": 29.3}}, "ground_state": {"method": "r²SCAN", "program": "our DFT code", "energy_above_hull_meV_per_atom": 99, "magnetic_order": "antiferromagnetic"}, "run_times": {"this_property": ["Our DFT code, r²SCAN single point with Bader charges (12 atoms, 324 k-points, spin-polarised): 75 s on 16 vCPUs (Intel Xeon)."]}}